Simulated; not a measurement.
{"formula": "Y3Pd2Ge4", "space_group": "C2/m", "property": "orbital make-up of the electronic states", "method": {"name": "r²SCAN, with Löwdin's projections of the states", "program": "our DFT code", "known_error": "In our tests on 61 crystals, our DFT code and VASP agreed within 0.05 eV on a centre and 1 point on a share nine times in ten, but another choice of orbitals often changes a share by 10 to 60% of itself, and typically moves a centre by 0.1 eV, or by 0.3 for an early metal's d and 0.7 for a metal's p."}, "notes": ["Our DFT code projects the states on free atoms' orbitals, made orthogonal by Löwdin's method, and our own script averages over energy, so counts and shares are approximate.", "A shell's centre is the mean energy of the middle 80% of its filled states, over all its element's atoms, and its marks are the means around their 10% and 90% points. Its count includes its share of the bonds, so a formally empty shell has one too.", "Energies are from the Fermi level, and states are counted down to −12 eV, or −17 for Y 4d, Ge 4s and Ge 4p. A shell may have gaps between its marks, so its centre is a mean and needn't be a level. Weight in a distant band can pull a mark far out, and the centre too.", "Densities of states are of both spins, and are converged to about 5%, except beside narrow peaks and in dips. Those at the Fermi level are averaged over about 0.1 eV, so beside a steep edge they take in its tail.", "The rest of the states lies in shells that aren't named, such as most elements' outer s, or in no orbital, as between the atoms. Most metals' empty p shells aren't projected on, so their neighbours' counts and shares take in part of that weight.", "The d shell of Y is wide enough to take in part of the neighbours' states, so its weight in the filled states and at the Fermi level can be too high."], "structure": {"cell": {"a": 10.789, "b": 4.257, "c": 8.255, "beta": 107.71}, "sites": [["Y", "2a", 0, 0, 0], ["Y", "4i", 0.3718, 0, 0.3059], ["Pd", "4i", 0.3125, 0, 0.64], ["Ge", "4i", 0.0769, 0, 0.4004], ["Ge", "4i", 0.2911, 0, 0.9356]], "relaxed_in": "r²SCAN", "starting_structure": "a calculated one from the Alexandria database"}, "values": {"filled_shells": {"Y 4d": {"electrons_per_atom": 2.1, "centre_eV": -2.54, "lower_mark_eV": -7.9, "upper_mark_eV": -0.4}, "Pd 4d": {"electrons_per_atom": 9.3, "centre_eV": -3.53, "lower_mark_eV": -4.8, "upper_mark_eV": -1.7}, "Ge 4s": {"electrons_per_atom": 1.4, "centre_eV": -8.87, "lower_mark_eV": -10.7, "upper_mark_eV": -4.1}, "Ge 4p": {"electrons_per_atom": 2.9, "centre_eV": -2.99, "lower_mark_eV": -5.9, "upper_mark_eV": -0.7}}, "states_at_the_fermi_level_per_eV_per_atom": 0.32, "mean_states_per_eV_per_atom_in_ranges_from_the_fermi_level": {"−1.5 to 0 eV": 0.56, "−0.3 to 0 eV": 0.44, "0 to 0.3 eV": 0.3, "0 to 1.5 eV": 0.37}, "shares_at_the_fermi_level_percent": {"Y 4d": 47, "Ge 4p": 31, "Pd 4d": 14, "Ge 4s": 3, "the rest": 5}, "states_at_the_fermi_level_per_eV_per_atom_of_its_element": {"Y 4d": 0.46, "Pd 4d": 0.2, "Ge 4s": 0.02, "Ge 4p": 0.23}}, "ground_state": {"method": "r²SCAN", "program": "our DFT code", "energy_above_hull_meV_per_atom": 22, "magnetic_order": "none"}, "notes_on_the_results": {"notes": ["Within 1.5 eV of the Fermi level the density of states, per eV and atom and averaged over about 0.1 eV, is highest (0.69) at −1.15 eV. Within 1.5 eV of the Fermi level it is lowest (0.28) at +0.15 eV."]}, "run_times": {"this_property": ["Our DFT code, r²SCAN single point with density of states (9 atoms, 405 k-points, 2,601-point k-mesh for the density of states): 40 s on 16 vCPUs (AMD EPYC)."]}}